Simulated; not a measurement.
{"material": "amorphous Hf₂Y₂O₇ on InP", "family": "amorphous insulators on silicon, germanium and other cubic channels", "design": {"channel": "InP", "host": "Hf", "guest": "Y", "share": 0.5, "nitrogen": 0}, "what": "one periodic stack of amorphous Hf₂Y₂O₇ and InP(001), with two interfaces", "formula": "Hf24In48Y24O96P40", "method": "A stack is periodic, with two abrupt interfaces on InP(001), and has no native oxide, interlayer, hydrogen or fixed charge. Both of the channel's faces end in In. The insulator has just enough extra anions to take the electrons of the faces' cut bonds. The insulator was melted and quenched between the faces by the learned potential PET-MAD, with every mass set to 25 u, under restraints that keep the channel whole, its back bonds free of anions, the anions apart and the film unpolarised. Then r²SCAN relaxed it for up to about eight steps at one k-point, with the channel's inner planes held, and lined up the two sides by the potentials at their atoms. The insulator's edges are medians over 6 cells of the glass alone, which PET-MAD quenched and r²SCAN relaxed. They are from PBE0 with 1/ε∞ of exact exchange, in one snapshot of PET-MAD's zero-point and 300 K vibrations. The channel's edges are HSE06's at r²SCAN's lattice, with the valence edge raised as spin–orbit coupling raises r²SCAN's. The code is our DFT code, but for the channel's lattice and spin–orbit shift and the glass's ε∞, which are VASP's.", "check_against_measurements": {"summary": "This method failed its check, against internal photoemission from one group on 12 channels and photoemission from seven groups on silicon. Between channels, a change in the insulator's conduction edge over the channel's valence edge was 0.68 eV off (root mean square), where 0.5 was allowed and predicting no change gives 0.70. A change of insulator was 0.69 eV off for electrons, against 0.64, and 0.87 for holes, against 0.92. Without silica, both were about twice as far off as predicting no change. Against internal photoemission, the conduction edges of insulators other than silica lay 0.5 eV too low on silicon, on average, and 0.5 eV too high on germanium. Barriers for holes were 0.7 eV too high on average, and Al₂O₃'s and HfO₂'s on silicon 0.9 to 2.3 eV too high. Nine of the alloy channels weren't compared, SiGe among them. The channel's gap, which the barrier for electrons subtracts, is unchecked, as are the density, the permittivity and the bonds.", "properties": {}}, "caveats": ["The potential feels no long-range field, and it sets where the ions near the interface end up, and so the interface's dipole. Melting eight pairs again in r²SCAN moved their mean barriers by up to 0.7 eV, and the standard errors leave that out.", "A stack has a gap if r²SCAN gives it over 0.3 eV at its one k-point. The others are averaged in, and the mean is unsound if they are the majority.", "By our own rule, a cell is partly crystallised if its cations' strongest Bragg peak is over half a perfect crystal's. Glassy ones have 0.15 to 0.4 of it, and some lie between.", "The hybrid's gaps of these glasses can miss those of real films by about 2 eV either way. Silica's is 9.9 eV against a measured 8.9 (Afanas'ev and Stesmans, 2000)."], "this_stack": {"electron_barrier_ev": 2.557, "hole_barrier_ev": 2.298, "r2scan_gap_at_one_k_point_ev": 1.699}, "mean_of_all_stacks": {"electron_barrier_ev": 2.709, "hole_barrier_ev": 2.146, "percent_with_a_gap": 100.0}, "partly_crystallised": false, "strongest_bragg_peak_of_the_cations": 0.314, "mean_atom_of_the_channel_faces": {"bonds_to_insulator_anions": 2.375, "bonds_to_insulator_cations": 0.062, "bonds_along_the_face": 0.0, "share_with_under_four_bonds": 0.0}, "largest_force_left_ev_angstrom": 0.243, "quench_ps": 13.8, "structure_from_learned_potential": {"lattice_angstrom": [[11.81, 0.0, 0.0], [0.0, 11.81, 0.0], [0.0, 0.0, 30.864]], "sites_fractional": [["In", 0.9789, 0.0093, 0.4643], ["In", 0.2645, 0.2722, 0.4684], ["In", 0.9942, 0.5064, 0.4786], ["In", 0.2486, 0.7824, 0.4789], ["In", 0.5561, 0.02, 0.4975], ["In", 0.7593, 0.2757, 0.4816], ["In", 0.4987, 0.4696, 0.4849], ["In", 0.7632, 0.776, 0.4941], ["P", 0.1203, 0.3838, 0.4278], ["P", 0.3876, 0.1156, 0.4366], ["P", 0.1264, 0.8899, 0.4273], ["P", 0.3717, 0.6247, 0.4397], ["P", 0.6268, 0.3794, 0.4285], ["P", 0.8587, 0.1424, 0.4232], ["P", 0.6282, 0.8772, 0.4348], ["P", 0.8736, 0.6418, 0.435], ["In", 0.0023, 0.2529, 0.3803], ["In", 0.2626, 0.0113, 0.3821], ["In", 0.0003, 0.7508, 0.3827], ["In", 0.2555, 0.5079, 0.3834], ["In", 0.5004, 0.2469, 0.3841], ["In", 0.7422, 0.9958, 0.3817], ["In", 0.5009, 0.75, 0.3868], ["In", 0.7551, 0.5084, 0.384], ["P", 0.125, 0.125, 0.3348], ["P", 0.375, 0.375, 0.3348], ["P", 0.125, 0.625, 0.3348], ["P", 0.375, 0.875, 0.3348], ["P", 0.625, 0.125, 0.3348], ["P", 0.875, 0.375, 0.3348], ["P", 0.625, 0.625, 0.3348], ["P", 0.875, 0.875, 0.3348], ["In", 0.0, 0.0, 0.287], ["In", 0.25, 0.25, 0.287], ["In", 0.0, 0.5, 0.287], ["In", 0.25, 0.75, 0.287], ["In", 0.5, 0.0, 0.287], ["In", 0.75, 0.25, 0.287], ["In", 0.5, 0.5, 0.287], ["In", 0.75, 0.75, 0.287], ["P", 0.125, 0.375, 0.2392], ["P", 0.375, 0.125, 0.2392], ["P", 0.125, 0.875, 0.2392], ["P", 0.375, 0.625, 0.2392], ["P", 0.625, 0.375, 0.2392], ["P", 0.875, 0.125, 0.2392], ["P", 0.625, 0.875, 0.2392], ["P", 0.875, 0.625, 0.2392], ["In", 0.0, 0.25, 0.1913], ["In", 0.25, 0.0, 0.1913], ["In", 0.0, 0.75, 0.1913], ["In", 0.25, 0.5, 0.1913], ["In", 0.5, 0.25, 0.1913], ["In", 0.75, 0.0, 0.1913], ["In", 0.5, 0.75, 0.1913], ["In", 0.75, 0.5, 0.1913], ["P", 0.125, 0.125, 0.1435], ["P", 0.375, 0.375, 0.1435], ["P", 0.125, 0.625, 0.1435], ["P", 0.375, 0.875, 0.1435], ["P", 0.625, 0.125, 0.1435], ["P", 0.875, 0.375, 0.1435], ["P", 0.625, 0.625, 0.1435], ["P", 0.875, 0.875, 0.1435], ["In", 0.0034, 0.9973, 0.0929], ["In", 0.2624, 0.2374, 0.0972], ["In", 0.0017, 0.4986, 0.0956], ["In", 0.2547, 0.7427, 0.0943], ["In", 0.5036, 0.9976, 0.0959], ["In", 0.7548, 0.2504, 0.092], ["In", 0.501, 0.4974, 0.0944], ["In", 0.7542, 0.7486, 0.096], ["P", 0.1416, 0.3726, 0.0528], ["P", 0.3676, 0.1017, 0.0468], ["P", 0.1242, 0.86, 0.0446], ["P", 0.3724, 0.613, 0.0448], ["P", 0.6233, 0.3728, 0.0422], ["P", 0.8897, 0.1309, 0.0412], ["P", 0.6432, 0.8858, 0.0492], ["P", 0.875, 0.621, 0.0466], ["In", 0.058, 0.2302, 0.0004], ["In", 0.247, 0.9651, 0.9907], ["In", 0.99, 0.7461, 0.9955], ["In", 0.2693, 0.4431, 0.9926], ["In", 0.5046, 0.2178, 0.0031], ["In", 0.7688, 0.9975, 0.9938], ["In", 0.5076, 0.7554, 0.0121], ["In", 0.7325, 0.5243, 0.9972], ["O", 0.0922, 0.4974, 0.532], ["Y", 0.42, 0.7283, 0.6601], ["Y", 0.8248, 0.6845, 0.6281], ["Hf", 0.19, 0.1706, 0.7854], ["O", 0.1688, 0.9936, 0.663], ["O", 0.9694, 0.5466, 0.7796], ["O", 0.9755, 0.7591, 0.8325], ["O", 0.7674, 0.14, 0.8489], ["Hf", 0.1841, 0.9187, 0.7263], ["Hf", 0.5794, 0.5202, 0.8088], ["O", 0.6011, 0.5811, 0.5227], ["O", 0.1989, 0.2567, 0.5335], ["O", 0.4427, 0.7378, 0.9005], ["O", 0.8932, 0.8956, 0.514], ["O", 0.6101, 0.6777, 0.8397], ["Hf", 0.2752, 0.4267, 0.8277], ["O", 0.966, 0.6113, 0.6782], ["O", 0.1294, 0.7592, 0.7155], ["O", 0.6898, 0.272, 0.6384], ["O", 0.38, 0.9163, 0.8489], ["O", 0.4165, 0.627, 0.5989], ["O", 0.0308, 0.0993, 0.7976], ["O", 0.839, 0.4036, 0.6983], ["O", 0.4028, 0.1367, 0.7006], ["Y", 0.2465, 0.1726, 0.6666], ["O", 0.6395, 0.8788, 0.5311], ["Hf", 0.7448, 0.4161, 0.8931], ["O", 0.2652, 0.5534, 0.7796], ["O", 0.7144, 0.5711, 0.7698], ["Hf", 0.4412, 0.9187, 0.9145], ["O", 0.8002, 0.8648, 0.6548], ["O", 0.7824, 0.909, 0.8293], ["Hf", 0.9326, 0.1567, 0.8488], ["O", 0.3433, 0.2563, 0.7929], ["Y", 0.8753, 0.305, 0.6303], ["O", 0.2353, 0.7284, 0.8517], ["Hf", 0.9915, 0.4101, 0.8217], ["O", 0.3266, 0.5379, 0.9407], ["O", 0.3092, 0.45, 0.5626], ["O", 0.6089, 0.8805, 0.9183], ["O", 0.284, 0.6031, 0.6846], ["O", 0.2216, 0.1156, 0.8516], ["O", 0.2344, 0.7611, 0.621], ["O", 0.8522, 0.4216, 0.5053], ["O", 0.4788, 0.425, 0.7707], ["O", 0.5752, 0.0492, 0.8578], ["Hf", 0.6239, 0.7081, 0.9094], ["Y", 0.0947, 0.1221, 0.5654], ["O", 0.3366, 0.3302, 0.8757], ["O", 0.4937, 0.6536, 0.7626], ["O", 0.8163, 0.7626, 0.7589], ["Y", 0.8588, 0.892, 0.8986], ["O", 0.9712, 0.3014, 0.8784], ["O", 0.1407, 0.3328, 0.8028], ["O", 0.0421, 0.277, 0.6032], ["O", 0.8853, 0.5028, 0.863], ["Hf", 0.1265, 0.6698, 0.6599], ["O", 0.8831, 0.1449, 0.6719], ["Hf", 0.8196, 0.0502, 0.5533], ["O", 0.6092, 0.2982, 0.7172], ["O", 0.4245, 0.5266, 0.8462], ["O", 0.1314, 0.4967, 0.8561], ["O", 0.8005, 0.0545, 0.928], ["Y", 0.4085, 0.1003, 0.835], ["Y", 0.6982, 0.1491, 0.6941], ["O", 0.6565, 0.74, 0.6076], ["Y", 0.1748, 0.9306, 0.8567], ["Y", 0.5269, 0.7375, 0.5576], ["Hf", 0.6523, 0.7314, 0.7406], ["Hf", 0.4564, 0.2657, 0.7408], ["Hf", 0.3667, 0.2531, 0.5646], ["O", 0.1529, 0.5358, 0.6175], ["O", 0.9924, 0.9983, 0.8689], ["O", 0.9117, 0.281, 0.7953], ["Hf", 0.1471, 0.3958, 0.5776], ["O", 0.4698, 0.8699, 0.6122], ["O", 0.4054, 0.0886, 0.9121], ["O", 0.6791, 0.4087, 0.8336], ["O", 0.8164, 0.2097, 0.5736], ["O", 0.2381, 0.8914, 0.9236], ["O", 0.1336, 0.1966, 0.7241], ["Hf", 0.746, 0.5057, 0.5459], ["O", 0.584, 0.0133, 0.6825], ["O", 0.4921, 0.3202, 0.6014], ["O", 0.9538, 0.9944, 0.59], ["O", 0.7767, 0.4854, 0.6092], ["O", 0.2836, 0.1098, 0.5937], ["O", 0.8243, 0.6631, 0.5462], ["Hf", 0.3831, 0.5301, 0.7318], ["Hf", 0.6786, 0.0222, 0.8042], ["Hf", 0.8653, 0.5541, 0.7248], ["O", 0.1612, 0.1126, 0.9691], ["O", 0.6121, 0.104, 0.9715], ["O", 0.5769, 0.7979, 0.6891], ["Y", 0.9504, 0.1702, 0.7383], ["O", 0.6578, 0.3504, 0.5371], ["O", 0.289, 0.0325, 0.766], ["Y", 0.9377, 0.9025, 0.7868], ["O", 0.4934, 0.1347, 0.5496], ["O", 0.3854, 0.3145, 0.9653], ["O", 0.1301, 0.3506, 0.9516], ["O", 0.5001, 0.5434, 0.6795], ["Y", 0.2494, 0.6326, 0.5634], ["O", 0.3499, 0.8713, 0.7083], ["O", 0.7861, 0.7196, 0.8949], ["O", 0.0097, 0.9753, 0.726], ["O", 0.8399, 0.4543, 0.9485], ["O", 0.4078, 0.3265, 0.5027], ["O", 0.1343, 0.8682, 0.7888], ["O", 0.0039, 0.7712, 0.6168], ["O", 0.7002, 0.121, 0.5111], ["O", 0.6252, 0.5238, 0.908], ["Y", 0.1204, 0.6785, 0.7986], ["Y", 0.4186, 0.7334, 0.8297], ["Y", 0.9572, 0.9574, 0.6591], ["O", 0.7341, 0.6212, 0.6898], ["Y", 0.2572, 0.2075, 0.9201], ["O", 0.0777, 0.6468, 0.9479], ["Hf", 0.6567, 0.1227, 0.9082], ["O", 0.9631, 0.115, 0.5169], ["O", 0.3493, 0.7959, 0.5344], ["O", 0.6381, 0.2903, 0.9115], ["Hf", 0.6321, 0.2202, 0.5785], ["Y", 0.8204, 0.6651, 0.8277], ["O", 0.1467, 0.9435, 0.5513], ["O", 0.5846, 0.8922, 0.7695], ["O", 0.4035, 0.869, 0.9764], ["O", 0.116, 0.7282, 0.523], ["Hf", 0.4677, 0.9832, 0.7284], ["Hf", 0.6383, 0.8968, 0.635], ["Y", 0.0169, 0.4803, 0.9216], ["Y", 0.4578, 0.4325, 0.912], ["Y", 0.2968, 0.9247, 0.5946], ["Hf", 0.0207, 0.8364, 0.5564], ["O", 0.5278, 0.111, 0.7725], ["O", 0.6257, 0.6607, 0.9739], ["O", 0.7841, 0.0758, 0.7561], ["O", 0.6903, 0.0406, 0.5996], ["Y", 0.3744, 0.4586, 0.6323], ["O", 0.8845, 0.8665, 0.9688], ["O", 0.3567, 0.3715, 0.7035], ["Y", 0.2514, 0.6996, 0.9217], ["Y", 0.6566, 0.4414, 0.6724], ["O", 0.2648, 0.3112, 0.6202]]}, "structure_after_r2scan": {"lattice_angstrom": [[11.81, 0.0, 0.0], [0.0, 11.81, 0.0], [0.0, 0.0, 30.864]], "sites_fractional": [["In", 0.977, 0.0097, 0.4654], ["In", 0.2581, 0.2633, 0.4681], ["In", 0.9893, 0.5043, 0.4791], ["In", 0.2437, 0.7772, 0.4774], ["In", 0.5566, 0.0131, 0.4978], ["In", 0.7521, 0.2714, 0.4811], ["In", 0.4865, 0.4645, 0.4841], ["In", 0.7545, 0.7747, 0.4928], ["P", 0.1178, 0.3827, 0.4289], ["P", 0.3848, 0.1096, 0.4371], ["P", 0.1228, 0.89, 0.4274], ["P", 0.3683, 0.6223, 0.4389], ["P", 0.6211, 0.3776, 0.4287], ["P", 0.8578, 0.1428, 0.424], ["P", 0.6271, 0.878, 0.4339], ["P", 0.8701, 0.6402, 0.4352], ["In", 0.0017, 0.252, 0.3804], ["In", 0.2604, 0.009, 0.3818], ["In", 0.9979, 0.7487, 0.3829], ["In", 0.2527, 0.5047, 0.3832], ["In", 0.4968, 0.2433, 0.3845], ["In", 0.7432, 0.9961, 0.3815], ["In", 0.4996, 0.7487, 0.3865], ["In", 0.7529, 0.5057, 0.3844], ["P", 0.125, 0.125, 0.3348], ["P", 0.375, 0.375, 0.3348], ["P", 0.125, 0.625, 0.3348], ["P", 0.375, 0.875, 0.3348], ["P", 0.625, 0.125, 0.3348], ["P", 0.875, 0.375, 0.3348], ["P", 0.625, 0.625, 0.3348], ["P", 0.875, 0.875, 0.3348], ["In", 0.0, 0.0, 0.287], ["In", 0.25, 0.25, 0.287], ["In", 0.0, 0.5, 0.287], ["In", 0.25, 0.75, 0.287], ["In", 0.5, 0.0, 0.287], ["In", 0.75, 0.25, 0.287], ["In", 0.5, 0.5, 0.287], ["In", 0.75, 0.75, 0.287], ["P", 0.125, 0.375, 0.2392], ["P", 0.375, 0.125, 0.2392], ["P", 0.125, 0.875, 0.2392], ["P", 0.375, 0.625, 0.2392], ["P", 0.625, 0.375, 0.2392], ["P", 0.875, 0.125, 0.2392], ["P", 0.625, 0.875, 0.2392], ["P", 0.875, 0.625, 0.2392], ["In", 0.0, 0.25, 0.1913], ["In", 0.25, 0.0, 0.1913], ["In", 0.0, 0.75, 0.1913], ["In", 0.25, 0.5, 0.1913], ["In", 0.5, 0.25, 0.1913], ["In", 0.75, 0.0, 0.1913], ["In", 0.5, 0.75, 0.1913], ["In", 0.75, 0.5, 0.1913], ["P", 0.125, 0.125, 0.1435], ["P", 0.375, 0.375, 0.1435], ["P", 0.125, 0.625, 0.1435], ["P", 0.375, 0.875, 0.1435], ["P", 0.625, 0.125, 0.1435], ["P", 0.875, 0.375, 0.1435], ["P", 0.625, 0.625, 0.1435], ["P", 0.875, 0.875, 0.1435], ["In", 0.001, 0.999, 0.0931], ["In", 0.2607, 0.2388, 0.0974], ["In", 0.9994, 0.4998, 0.0959], ["In", 0.2541, 0.7425, 0.0948], ["In", 0.5022, 0.9993, 0.096], ["In", 0.7548, 0.2501, 0.0916], ["In", 0.5005, 0.4973, 0.0945], ["In", 0.7534, 0.7475, 0.0963], ["P", 0.134, 0.3691, 0.0536], ["P", 0.3645, 0.1026, 0.0474], ["P", 0.1187, 0.858, 0.0464], ["P", 0.367, 0.6092, 0.0457], ["P", 0.6215, 0.3725, 0.0426], ["P", 0.8866, 0.1282, 0.0405], ["P", 0.6407, 0.8845, 0.0507], ["P", 0.8665, 0.6148, 0.0471], ["In", 0.0542, 0.2265, 0.0001], ["In", 0.2414, 0.9654, 0.994], ["In", 0.9821, 0.7422, 0.9987], ["In", 0.2595, 0.4361, 0.9936], ["In", 0.5027, 0.2191, 0.004], ["In", 0.7639, 0.9911, 0.9944], ["In", 0.5006, 0.7557, 0.0158], ["In", 0.7225, 0.5237, 0.995], ["O", 0.0812, 0.496, 0.5347], ["Y", 0.4069, 0.7262, 0.6591], ["Y", 0.8133, 0.675, 0.6257], ["Hf", 0.1757, 0.1672, 0.7906], ["O", 0.1589, 0.9998, 0.6633], ["O", 0.9578, 0.5369, 0.7804], ["O", 0.9628, 0.7533, 0.8373], ["O", 0.7715, 0.1225, 0.8473], ["Hf", 0.1783, 0.9219, 0.7275], ["Hf", 0.5672, 0.5144, 0.8089], ["O", 0.589, 0.5709, 0.5236], ["O", 0.1924, 0.2479, 0.5336], ["O", 0.4314, 0.7278, 0.9034], ["O", 0.8868, 0.8929, 0.5132], ["O", 0.5997, 0.665, 0.8425], ["Hf", 0.3036, 0.4039, 0.82], ["O", 0.9573, 0.6066, 0.6782], ["O", 0.0986, 0.7902, 0.6977], ["O", 0.6811, 0.2715, 0.6391], ["O", 0.3727, 0.9053, 0.8498], ["O", 0.4062, 0.6206, 0.5993], ["O", 0.031, 0.0742, 0.8012], ["O", 0.8209, 0.4109, 0.6989], ["O", 0.3902, 0.1225, 0.7009], ["Y", 0.2371, 0.1695, 0.6666], ["O", 0.6271, 0.8671, 0.5314], ["Hf", 0.732, 0.4038, 0.8961], ["O", 0.2585, 0.5496, 0.7822], ["O", 0.7008, 0.5621, 0.7709], ["Hf", 0.4218, 0.9092, 0.9166], ["O", 0.7954, 0.8547, 0.653], ["O", 0.7809, 0.8944, 0.8276], ["Hf", 0.9325, 0.1463, 0.8511], ["O", 0.3404, 0.2397, 0.7927], ["Y", 0.8693, 0.3073, 0.632], ["O", 0.2241, 0.7273, 0.857], ["Hf", 0.9839, 0.4031, 0.8244], ["O", 0.3108, 0.5363, 0.9427], ["O", 0.3035, 0.4447, 0.5598], ["O", 0.5913, 0.8788, 0.9189], ["O", 0.2662, 0.611, 0.6893], ["O", 0.2206, 0.1135, 0.856], ["O", 0.2267, 0.756, 0.6186], ["O", 0.8457, 0.4187, 0.5044], ["O", 0.4474, 0.4157, 0.7762], ["O", 0.5723, 0.0476, 0.8532], ["Hf", 0.6126, 0.7059, 0.9121], ["Y", 0.0911, 0.1134, 0.5698], ["O", 0.3374, 0.3277, 0.8754], ["O", 0.484, 0.6459, 0.7624], ["O", 0.8122, 0.7421, 0.7571], ["Y", 0.8606, 0.8829, 0.899], ["O", 0.9624, 0.2952, 0.8802], ["O", 0.1457, 0.3342, 0.8087], ["O", 0.0385, 0.2729, 0.6057], ["O", 0.8583, 0.4878, 0.8603], ["Hf", 0.1166, 0.6621, 0.6571], ["O", 0.8712, 0.1634, 0.6754], ["Hf", 0.8218, 0.0497, 0.5546], ["O", 0.5924, 0.3043, 0.7182], ["O", 0.4154, 0.5272, 0.848], ["O", 0.094, 0.507, 0.8593], ["O", 0.7816, 0.036, 0.9277], ["Y", 0.4036, 0.0829, 0.832], ["Y", 0.6937, 0.1564, 0.6971], ["O", 0.6434, 0.7313, 0.6095], ["Y", 0.1678, 0.9268, 0.8531], ["Y", 0.5198, 0.7278, 0.5574], ["Hf", 0.641, 0.7227, 0.7396], ["Hf", 0.4432, 0.2533, 0.7384], ["Hf", 0.3634, 0.2431, 0.5633], ["O", 0.1575, 0.5245, 0.6179], ["O", 0.9961, 0.9956, 0.8761], ["O", 0.9253, 0.2622, 0.7961], ["Hf", 0.1426, 0.3859, 0.5759], ["O", 0.464, 0.865, 0.6122], ["O", 0.4185, 0.0834, 0.9125], ["O", 0.6423, 0.3979, 0.8399], ["O", 0.8137, 0.2065, 0.576], ["O", 0.2353, 0.8936, 0.9233], ["O", 0.1334, 0.1877, 0.7279], ["Hf", 0.737, 0.4997, 0.5444], ["O", 0.5893, 0.0159, 0.6789], ["O", 0.4851, 0.3135, 0.6008], ["O", 0.9502, 0.9824, 0.5925], ["O", 0.7665, 0.4838, 0.6083], ["O", 0.2797, 0.1009, 0.5927], ["O", 0.8096, 0.6594, 0.5453], ["Hf", 0.3686, 0.5275, 0.731], ["Hf", 0.6812, 0.0149, 0.8046], ["Hf", 0.8552, 0.5587, 0.7264], ["O", 0.1633, 0.1123, 0.9706], ["O", 0.6048, 0.0954, 0.9762], ["O", 0.5593, 0.8064, 0.6911], ["Y", 0.9483, 0.1511, 0.7382], ["O", 0.6547, 0.3415, 0.5378], ["O", 0.265, 0.0215, 0.776], ["Y", 0.9312, 0.8803, 0.7838], ["O", 0.4911, 0.1262, 0.5497], ["O", 0.3824, 0.3142, 0.9657], ["O", 0.126, 0.3453, 0.9517], ["O", 0.4852, 0.5424, 0.6801], ["Y", 0.2401, 0.6254, 0.5619], ["O", 0.3407, 0.8717, 0.7093], ["O", 0.774, 0.716, 0.8969], ["O", 0.9983, 0.9722, 0.7259], ["O", 0.8329, 0.4493, 0.9489], ["O", 0.4032, 0.3164, 0.5022], ["O", 0.1237, 0.8377, 0.784], ["O", 0.9956, 0.7536, 0.6118], ["O", 0.7006, 0.1142, 0.5118], ["O", 0.6188, 0.5162, 0.9168], ["Y", 0.1074, 0.6525, 0.8111], ["Y", 0.4036, 0.7209, 0.8326], ["Y", 0.9721, 0.9158, 0.6593], ["O", 0.7192, 0.6222, 0.69], ["Y", 0.261, 0.2024, 0.9206], ["O", 0.0678, 0.6418, 0.9514], ["Hf", 0.6346, 0.1029, 0.9114], ["O", 0.9641, 0.1108, 0.5197], ["O", 0.3426, 0.789, 0.534], ["O", 0.6416, 0.2701, 0.9152], ["Hf", 0.6286, 0.2136, 0.5793], ["Y", 0.8054, 0.6582, 0.8307], ["O", 0.1397, 0.937, 0.5495], ["O", 0.5873, 0.8799, 0.7689], ["O", 0.391, 0.8625, 0.9796], ["O", 0.1095, 0.7221, 0.5202], ["Hf", 0.4809, 0.965, 0.7237], ["Hf", 0.6358, 0.8938, 0.6328], ["Y", 0.0091, 0.4745, 0.9231], ["Y", 0.4448, 0.4399, 0.9138], ["Y", 0.2956, 0.9166, 0.5898], ["Hf", 0.0138, 0.8298, 0.5533], ["O", 0.5248, 0.0975, 0.7676], ["O", 0.6196, 0.6674, 0.9765], ["O", 0.7787, 0.07, 0.7551], ["O", 0.6858, 0.0334, 0.5972], ["Y", 0.368, 0.4513, 0.6298], ["O", 0.8804, 0.861, 0.9698], ["O", 0.3449, 0.3663, 0.7033], ["Y", 0.2371, 0.6995, 0.9266], ["Y", 0.6476, 0.4422, 0.6718], ["O", 0.2615, 0.3034, 0.6181]]}, "definitions": "The barrier for holes is the channel's valence edge less the insulator's, and that for electrons is the insulator's conduction edge less the channel's. By our own rule, the glass's valence edge passes over one filled level for every 20 anions, which in oxides usually puts it 0.2 to 0.7 eV under the highest, and with nitrogen can put it further. Its conduction edge passes over up to as many empty levels that are spread over fewer than ten atoms.", "run_times": ["r²SCAN and HSE06 on the channel's crystal in our DFT code (8 atoms): 28 s on 16 vCPUs (AMD EPYC).", "melt, quench and vibrations of the glass with PET-MAD, 6 runs (99 atoms): 831 to 927 s each on 4 vCPUs (Intel Xeon).", "r²SCAN relaxation of the glass in our DFT code, 6 runs (99 atoms): 112 to 301 s each on 16 vCPUs (AMD EPYC, Intel Xeon).", "levels of the glass in our DFT code, once with HSE06 and twice with dielectric-dependent PBE0, 6 runs (99 atoms): 342 to 863 s each on 16 vCPUs (AMD EPYC, Intel Xeon).", "melt and quench of the insulator on the channel with PET-MAD, 10 runs (232 atoms): 573 to 1,317 s each on 16 vCPUs (AMD EPYC, Intel Xeon).", "r²SCAN relaxation of the stack in our DFT code, 10 runs (232 atoms): 196 to 885 s each on 16 vCPUs (AMD EPYC, Intel Xeon)."]}